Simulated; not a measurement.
{"formula": "RbKZn2Sb2", "space_group": "P-3m1", "property": "effective masses", "method": {"name": "r²SCAN+rVV10 without spin–orbit coupling or phonons, as the bare bands' conductivity masses, averaged over each edge's carriers at 300 K", "program": "The DFT code and BoltzTraP2 26.3.1", "known_error": "In our tests against HSE06 with spin–orbit coupling, r²SCAN's mean masses were 8% off for the electrons of 12 semiconductors and 13% off for the holes of nine, which were mostly too light."}, "notes": ["A carrier's mass is the harmonic mean over directions.", "The distance to the next band is the least at one k-point, among the states within 0.1 eV of the edge.", "Spin–orbit coupling on its heavy atoms can change the masses markedly.", "Spin–orbit coupling splits a degenerate valence top, and can make the holes' density-of-states mass lighter.", "The remaining notes are on the crystal's structure and ground state.", "Without spin–orbit coupling, a narrow gap in r²SCAN+rVV10 of a compound of Sb, Te, Hg or Tl can be too wide as well as too narrow.", "With spin–orbit coupling a gap in r²SCAN+rVV10 is usually too narrow, so it needn't be nearer the real one than the gap without."], "values": {"electron_mass_mₑ": 0.1, "electron_masses_by_direction_mₑ": {"in the ab plane": 0.073, "along c": 0.78}, "electron_density_of_states_mass_mₑ": 0.15, "effective_density_of_conduction_states_at_300_K_per_cm3": 1.5e+18, "conduction_bottom_at": "Γ", "distance_to_the_next_conduction_band_eV": 0.04, "hole_mass_mₑ": 0.34, "hole_masses_by_direction_mₑ": {"in the ab plane": 0.23, "along c": 4.7}, "hole_density_of_states_mass_mₑ": 0.92, "effective_density_of_valence_states_at_300_K_per_cm3": 2.2e+19, "valence_top_at": "Γ", "distance_to_the_next_valence_band_eV": 0.0}, "structure": {"cell": {"a": 4.519, "c": 10.738}, "sites": [["Rb", "1a", 0, 0, 0], ["K", "1b", 0, 0, 0.5], ["Zn", "2d", "1/3", "2/3", 0.2605], ["Sb", "2d", "1/3", "2/3", 0.7417]], "relaxed_in": "r²SCAN+rVV10", "starting_structure": "a calculated one from the Open Quantum Materials Database"}, "ground_state": {"method": "r²SCAN+rVV10", "program": "dft", "energy_above_hull_meV_per_atom": 0, "magnetic_order": "none"}, "notes_on_the_results": {"notes": ["Two bands meet at the valence top, to within 5 meV."]}, "run_times": {"this_property": ["r²SCAN+rVV10 single point with band energies (6 atoms, 75 k-points, bands at 43 k-points): 9 s on 4 vCPUs (Intel Xeon).", "r²SCAN+rVV10 single point with band energies, 5 runs (6 atoms, 75 k-points): from 4 s (bands at 145 k-points) to 8 s (bands at 320 k-points) on 16 vCPUs (AMD EPYC), summing to 29 s.", "BoltzTraP2, band interpolation and Boltzmann transport (6 atoms, 6 bands, 485 irreducible k-points): 32 s on 4 vCPUs (AMD EPYC).", "Together these used 10 vCPU-minutes."]}}